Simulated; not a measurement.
{"film": "amorphous In–Zn oxide (In:Zn = 1:2)", "defect": "one added F", "series": "Added F atoms in amorphous In–Zn oxide (In:Zn = 1:2), from site to site", "method": "Plane-wave PAW DFT in our DFT code, at the one k-point (¼, ¼, ¼) and at the film's own fixed lattice. r²SCAN found the structures, with the middle of a smooth cutoff at 330 eV in the searches and then at 540 eV. HSE06, DD-PBE0 and HISS are single points at those structures, at 510 eV. DD-PBE0 has 1/ε∞ = 0.249 of exact exchange, by the film's calculated ε∞, and HISS is a double range-separated hybrid. An even number of electrons was relaxed without spin, and then tested for a lower magnetic state in r²SCAN, but not in the hybrids. \"HSE06, relaxed\" is no single point, but has each structure converged again in HSE06. At each charge DFT relaxed starting structures about the site. Where a first round of those gave a form of the wanted sort, with an even number of electrons, a learned potential proposed more. The lowest form of that sort was taken, which needn't be the lowest in the cell. Where hops were searched, it then settled, step by step, into any lower minimum that it reaches with its charge kept, either over less than 0.2 eV or, if that minimum is no hop away, by a way no higher than its lowest hop. The film wasn't annealed about it. Only the ion F⁻ was searched, between the film's atoms or in the place of an O that it pushes out. The first starts lay within about 3.5 Å of the chosen O, and were followed wherever they relaxed to. A formation energy has the Fermi level at the same method's conduction edge, counts F from ½F₂ at rest, and has Kumagai and Oba's correction for a charge's images. The edges are from a 2×2×2 mesh through Γ. Electrons that spread over more than a quarter of the atoms are the band's, and give no value. Atoms' charges and spins, lengths and harmonic wavenumbers are r²SCAN's, the last with all but the defect's own atoms held. A free energy adds the ideal gases, those atoms' modes and an O₂'s spin states, less the chosen O's three modes for each O of the film that those atoms include or replace, and no other change in the film's vibrations or edges. To see whether the glass itself had relaxed, each of r²SCAN's forms was undone and relaxed, which can miss a gain. A form one hop away wasn't, and may include one. It's the end of a hop that was recorded, and others may end lower. In, Ga and Zn count as bonded to O, F or N within 2.65, 2.35 and 2.5 Å, and to Cl within 0.35 more. Two anions are bonded within 2.1 Å, or 2.3 with Cl. A metal's count of O leaves out an added O₂. Its bond to O is broken or made if it passes that length by 0.15 Å on both sides. Coordinates are in Å from the middle of the defect's anions, or from the O that has most of a lone hole, as are a form's distances to the chosen site and to other forms. The film's change leaves out any atom that is added or taken out, with its bonds.", "film's_making": "The film is modelled by 7 cubic, periodic and stoichiometric cells of 156 atoms, with no surface and no hydrogen of their own. A learned potential cooled each from a melt, at 10 K/ps from 1,900 to 700 K, at no pressure. 1 more of this film's cells was dropped for beginning to crystallise. r²SCAN relaxed the cells to zero pressure, though a cube keeps a shear stress of about 1 GPa, and aged them: it put a vacancy (neutral, and +2) or a proton at each O, or a hydride beside each metal atom, relaxed, undid that and relaxed again, and kept any form that was over 0.04 eV lower with no O–O or metal–metal bond. A wider search can still find lower ones. A sputtered or ALD film isn't made so, and its structure may differ.", "known_errors": "At 30 sites of ten such defects in three compositions, r²SCAN's search was repeated with up to twice the starts and other random shakes. Of their 55 forms, 51 kept their energy within 0.05 eV. The other four differed by 0.3 to 0.5 eV (20 to 35% of r²SCAN's mean gap), two each way, so a search can miss a lower form. In cells four times as large, relaxed again in r²SCAN at the lower cutoff and with no new search, 55 formation energies moved by 0.13 eV, and 39 levels by 0.12 (root mean squares; both about 9% of that gap). Those of charged added O, of two holes and of two trapped electrons moved by up to 0.5. At the same structures, 16 r²SCAN levels differed in VASP by 0.04 eV, and 47 formation energies by 0.08 (root mean squares; 3 and 6% of that gap).", "lab_check": "No energy or level of this defect in an amorphous film was compared with a measurement, so those and their trends with composition are unchecked. In crystals, the enthalpies of making ZnF₂ and GaF₃ from their metals' oxides and F₂, with O₂ given off, were compared with measured ones, at 298 K and with r²SCAN's harmonic modes. HSE06's were 2.5% off (0.05 eV for each F; a root mean square), within our bar of 0.2 eV, r²SCAN's and DD-PBE0's 3%, and HISS's 6%. HSE06's gap of amorphous InGaZnO₄ is 21% under measured ones, and DD-PBE0's and HISS's are 8 to 9% over.", "cell": {"atoms": "In24 Zn48 O84", "side_Å": 12.46, "film's_density_g/cm³": 6.17}, "site": "cell 1, site 154, an O that was chosen at random, apart from its cell's others, though its defect then led to a lower form of the cell", "cell's_gap_eV": {"r²SCAN": 1.06, "HSE06": 2.16, "DD-PBE0": 2.83, "HISS": 3.05, "HSE06, relaxed": 2.21}, "calculated_static_permittivity_in_the_correction": 14.1, "charges": [{"charge": "−1", "starting_structures": "45", "it_is": "a fluoride ion", "its_anions": [{"atom": "F", "its_metals_(and_how_many_O_each_has)": "Zn at 2.00 Å (3 O), Zn at 2.35 Å (4 O), Zn at 2.36 Å (4 O)", "Bader_charge_e": -0.82}], "from_the_chosen_site_Å": 3.7, "film's_change": {"furthest_move": "O by 0.66 Å", "move_over_0.5_Å": "1 O and 1 Zn", "bonds_broken": "1 Zn–O"}, "atoms_within_3.5_Å_xyz": "F 0.00 0.00 0.00; Zn -1.69 1.00 0.37; Zn 1.02 1.77 -1.17; Zn -0.07 -0.93 -2.16; Zn 0.21 -2.46 0.63; O 1.13 -2.02 -1.08; O -0.83 2.43 -0.59; O -1.55 0.67 2.32; O 0.79 0.75 -2.81; O 2.77 1.18 -0.32; Zn 0.22 1.17 2.82; In 2.92 -0.92 -0.71; O 0.28 -1.97 2.52; O -1.87 -1.58 -2.16; Zn -1.71 -1.33 2.47; O -1.78 -2.64 0.91; Zn 2.66 1.65 1.53", "its_own_atoms'_wavenumbers_cm⁻¹": [376, 186, 132], "formation_energy_eV": {"r²SCAN": -3.2, "HSE06": -3.16, "DD-PBE0": -3.48, "HISS": -3.8, "HSE06, relaxed": -3.18}, "of_which_the_images'_correction_in_r²SCAN_eV": 0.08, "to_add_for_a_free_energy_eV": {"against": "1 bar of F₂", "100 °C": 0.3}}], "notes": ["Adding this defect and undoing it lowered the cell by 0.10 eV in r²SCAN, so the search began again from the lower cell, in which the chosen O may have moved, and all values are counted from that."], "note_on_the_runs": "A run of rough relaxations has up to four, with the time of all and the steps of the longest.", "run_times": ["rough r²SCAN relaxations of a search, in our DFT code, 31 runs (156 to 157 atoms): 61 to 1,247 s each on 4 vCPUs (AMD EPYC, Intel Xeon).", "relaxations with a learned potential, and not DFT, 2 runs (157 atoms): 5 to 7 s each on one shared H100.", "r²SCAN relaxation and single point, in our DFT code, 2 runs (156 to 157 atoms): 161 to 288 s each on 8 vCPUs (AMD EPYC, Intel Xeon).", "single points in HSE06, DD-PBE0, HISS, with the search for lower states, in our DFT code, 2 runs (156 to 157 atoms): 39 to 40 s each on one H100.", "HSE06 relaxation and single point, in our DFT code, 2 runs (156 to 157 atoms): 19 to 21 s each on one H100.", "r²SCAN force constants by finite differences, in our DFT code, 2 runs (156 to 157 atoms): 186 to 610 s each on 8 vCPUs (AMD EPYC, Intel Xeon).", "the molecule F₂ in each method, with its modes, in our DFT code (2 atoms): 186 s on 8 vCPUs (AMD EPYC).", "rough r²SCAN relaxations of a search, in our DFT code (156 atoms): 11 s on one H200.", "single points in r²SCAN, HSE06, DD-PBE0, HISS, with the search for lower states, in our DFT code (156 atoms): 100 s on one H100.", "single points in HSE06, with the search for lower states, in our DFT code (156 atoms): 34 s on one H100.", "r²SCAN relaxation and single point, in our DFT code (156 atoms): 20 s on one H200."]}